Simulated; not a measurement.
{"fragment": "SiBrI", "formula": "SiBrI", "face": "C54-TiSi₂(131)", "about": "Part of a network of reactions for the thermal atomic layer deposition of TiSi2 on itself. The slab was cut from the crystal at rev-vdW-DF2's lattice (a = 4.805, b = 8.267, c = 8.541 Å), and is 7.5 Å thick, with its lowest 50% of atoms held and Si and Ti outermost. In rev-vdW-DF2 its surface energy is 10% above that of the lowest face that was tried, (111), at chemical potentials midway between those of the film's equilibria with its two neighbouring solids. In rev-vdW-DF2's tests of this slab with Cl, CO and an adatom, a finer k-mesh than the energies' moved an energy of adsorption by up to 0.01 eV (0.8%), a wider cell (where the site was the same) by 0.008 eV (0.5%), and more held layers by 0.01 eV (0.7%), where the percentages are of those energies' mean size. By rev-vdW-DF2's static energies this ending would take up more Si even at the film's Si-poor limit, so a lone fragment here binds to a face that would probably be partly covered. The film is taken to be this form of the crystal, though it may grow in another, or be amorphous.", "method": "Plane-wave PAW DFT. rev-vdW-DF2 made the structures and vibrations, from starts that learned potentials proposed, and r²SCAN+rVV10, optB88-vdW and RPBE are single points on those structures. optB88-vdW is close kin to rev-vdW-DF2, so their agreement shows little, and RPBE has no dispersion, so it binds large fragments too weakly. A star marks what is adsorbed. Each fragment is alone in its cell on a clean face, where a film that grows is crowded and rough. Energies are electronic, with no zero-point energy unless they say so. The slab is Ti24Si48, with its lowest 36 atoms held, in a cell of 1.11 nm² by 25 Å, with a dipole correction. Its k-mesh is 2×2 shifted for structures and 3×3 shifted for energies, which are extrapolated from a Gaussian smearing of 0.2 eV. Each energy had a search for lower electronic states. rev-vdW-DF2's also tested for a magnet, and the other methods have spin only where it found one. Free molecules and solids were relaxed in rev-vdW-DF2 too, in cells and meshes of their own, and each method has one cutoff for them and the slab. Atoms count as bonded within 1.22 times the sum of their covalent radii plus 0.1 Å, and hollows of different stacking aren't told apart. Wavenumbers are with the slab held still, so by the reduced mass the stretch of a bond to one of its atoms is too low, by up to about half where that atom is much the lighter.", "search": "The learned potential PET-MAD relaxed 112 starts, which were made by docking it at random sites. It then tried 64 changes to the lowest. Another learned potential relaxed 144 more starts. DFT relaxed 6 of the proposed structures.", "known_errors": ["Against 9 binding energies of H, O and small molecules on Ru, Rh and Ir, derived from measurements, the mean absolute error was 0.33 eV (29% of the mean size) in rev-vdW-DF2, 0.49 (43%) in r²SCAN+rVV10, 0.33 (29%) in optB88-vdW and 0.29 (25%) in RPBE. In rev-vdW-DF2, all of them were too strong. RPBE's error is mostly that of NH₃ and two alkanes, which it binds too weakly or not at all. In rev-vdW-DF2, 7 differences between them of over 0.2 eV (0.61 on average) were 25% off, and 100% had the right sign. So rev-vdW-DF2 missed our pass mark (0.2 eV and 25%, with differences under 50% off and 85% right in sign). Trends between faces are barely tested. No measured case had a halogen, a precursor or a large ligand, or was on Mo or a compound.", "A random 75 early fragments were searched again, about three times as hard and from another seed. In rev-vdW-DF2 that found a state over 0.1 eV lower (3% of a mean formation energy) in 6 of them, by at most 0.8 eV. The larger ones among them had had about 50 to 65 starts on PET-MAD, where later ones have 112."], "first_starts_that_became_something_else_on_PET-MAD": {"Br* + I* + Si*": 53, "SiBr* + I*": 22, "SiI* + Br*": 12}, "formation_energy_eV": {"reaction": "HBr(g) + SiH4(g) + HI(g) → SiBrI* + 3 H2(g)", "rev-vdW-DF2": -3.96, "r²SCAN+rVV10": -4.1, "optB88-vdW": -3.93, "RPBE": -2.86, "range": "1.24 eV, 33% of their mean size (0.17 eV without RPBE)", "signs": "agree"}, "in_rev-vdW-DF2": {"bonded": "Br to 1 Ti; Si to 3 Si and 2 Ti; I to 1 Ti", "bonds_to_the_slab_Å": {"Br1–Ti(s)": [2.79], "Si2–Si(s)": [2.33, 2.35, 2.46], "Si2–Ti(s)": [2.73, 2.77], "I3–Ti(s)": [2.68]}, "own_bonds_Å": {"Br1–Si2": 2.36}, "bader_charge_e": -0.88, "bader_charges_e": {"Br1": -0.59, "Si2": 0.17, "I3": -0.46}, "work_function_eV": {"clean": 4.38, "with_it": 4.79}, "d_band_centre_of_the_bonded_atoms_when_clean_eV": 0.95, "largest_move_of_a_slab_atom_Å": 0.21, "wavenumbers_cm-1": "22 31 49 64 120 129 232 302 378", "poses_and_their_eV_above_it_on_the_structures_mesh": [["Br to 1 Ti; Si to 3 Si and 2 Ti; I to 1 Ti", 0.0], ["Si to 1 Si and 1 Ti; I to 1 Ti", 0.81], ["Br to 1 Ti; Si to 1 Si and 2 Ti", 0.94], ["Si to 2 Si and 2 Ti; I to 1 Ti", 0.98]], "structure_Å": "Br1 0.00 0.00 2.64; Si2 0.74 1.47 0.95; I3 3.31 2.42 2.75; Ti(s) -0.39 -0.82 0.00; Si(s) 1.84 0.23 -0.71; Si(s) -1.15 1.53 -0.62; Si(s) 0.57 3.59 -0.01; Ti(s) 3.23 2.29 0.08"}, "doubts": ["Some of these results are doubtful; see the notes after them."], "notes_on_the_results": {"doubts": ["It is 0.81 eV higher in rev-vdW-DF2 in the lowest pose found with no bond past the usual limit.", "In DFT 1 of its 6 starts didn't stay whole, and the lowest of those became Br* + I* + Si*, so this minimum may be a high and short-lived one, whose energy is no guide to how strongly the face binds it."]}, "run_times": ["a search for a fragment's poses with the learned potential PET-MAD (75 atoms): 650 s on 16 vCPUs (Intel Xeon).", "relaxations with a learned potential, and not DFT (75 atoms): 26 s on one shared H100.", "rev-vdW-DF2 relaxation of a slab, 7 runs (72 to 75 atoms): 31 to 292 s each on 16 vCPUs (AMD EPYC, Intel Xeon).", "rev-vdW-DF2 single point on a slab, with a search for lower electronic states, 3 runs (72 to 75 atoms): 14 to 377 s each on 16 vCPUs (AMD EPYC).", "r²SCAN+rVV10 single point on a slab, with a search for lower electronic states, 2 runs (72 to 75 atoms): 86 to 104 s each on 16 vCPUs (AMD EPYC).", "optB88-vdW single point on a slab, with a search for lower electronic states, 2 runs (72 to 75 atoms): 31 to 47 s each on 16 vCPUs (AMD EPYC, Intel Xeon).", "RPBE single point on a slab, with a search for lower electronic states, 2 runs (72 to 75 atoms): 40 s each on 16 vCPUs (AMD EPYC, Intel Xeon).", "rev-vdW-DF2 force constants of an adsorbate by finite differences in the DFT code (75 atoms): 248 s on 16 vCPUs (AMD EPYC)."]}